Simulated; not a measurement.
{"formula": "BaAu4Ga4", "space_group": "P4_2/nmc", "property": "optical response and colour of a metal", "method": {"name": "r²SCAN", "program": "dft", "known_error": "In our tests on 21 metals, its reflectance near 633 nm missed the measured one by 4 percentage points in the median, but by 19 to 28 in copper, TiN and AuAl₂, and in an earlier test by 38 in VN."}, "notes": ["The spectrum is that of independent particles, without local fields or spin–orbit coupling. The free electrons' damping isn't calculated, but taken as 0.1 eV. The transitions between bands are smeared by 0.1 eV, and their lifetimes, which would smooth peaks and dips, are left out.", "A reflectance is a flat surface's at normal incidence, and the colour is that of its mirror reflection in daylight. They and ε are means over polarisations. The film is free-standing and has that mean ε, and the sunlight is AM1.5G. The sphere is far smaller than the wavelength, and a value for a range is a mean over photon energy.", "r²SCAN puts the filled d bands of Au too high, so any transitions from them begin too low, in a true metal by some tenths of an eV.", "The lowest plasmon is taken as the first energy at which ε₁ rises through zero with an ε₂ under 2, or under 5 if that zero is sharp. The strongest peak of energy loss can lie far higher. Over 8 eV ε₁ often grazes zero, so the plasmon can be many eV wide, and another zero could have counted. Its energy hasn't been tested against measurement."], "values": {"unscreened_plasma_energy_of_free_electrons_eV": 4.82, "least_unscreened_plasma_energy_over_polarisations_eV": 4.11, "polarisation_of_plasmon_and_onset": "across c", "lowest_plasmon_eV": 11.37, "interband_onset_eV": null, "reflectance_percent": {"450 nm": 63, "550 nm": 65, "633 nm": 65, "650 nm": 65}, "permittivity_at_633_nm": {"ε1": -10, "ε2": 20}, "interband_ε2": {"0.5 eV": 102, "0.75 eV": 70, "1 eV": 44, "1.25 eV": 29, "1.5 eV": 22, "2 eV": 19, "3 eV": 11, "5 eV": 4.2}, "plasmonic_quality_−ε1/ε2_at_633_nm": 0.5, "colour_CIELAB": {"L*": 85, "a*": -1, "b*": 2, "C*": 2}, "sunlight_absorbed_by_an_opaque_piece_percent": 29, "daylight_through_a_10_nm_film_percent": 22, "width_of_hyperbolic_range_eV": 0.0, "absorption_of_a_small_sphere_in_water_um2_per_um3": {"400 to 700 nm": 16, "700 to 1350 nm": 4.0}, "mean_interband_ε2_from_800_to_2500_nm": 50}, "structure": {"origin_choice": 2, "cell": {"a": 6.497, "c": 8.884}, "sites": [["Ba", "2a", 0.75, 0.25, 0.75], ["Au", "8g", 0.25, 0.0378, 0.5781], ["Ga", "8g", 0.25, 0.0189, 0.8721]], "relaxed_in": "r²SCAN", "starting_structure": "a calculated one from the Alexandria database"}, "ground_state": {"method": "r²SCAN", "program": "dft", "energy_above_hull_meV_per_atom": 4, "magnetic_order": "none"}, "notes_on_the_results": {"notes": ["The free electrons' plasma energy is 4.82 eV (5.1 across c and 4.1 along c). The plasmon is given for light polarised across c, where the crystal conducts best. With the transitions between bands, the lowest plasmon lies at 11.37 eV, where that polarisation's ε₁ rises through zero and ε₂, with the free electrons' part, is 1.4.", "For light polarised across c, the ε₂ of the transitions between bands is already over 1 at 0.3 eV, the lowest energy that is looked at, so no onset is given. A clear window, in which it stays under 1 just above the plasmon, is looked for only where the plasmon lies under 5 eV.", "At 633 nm, depending on the polarisation, it reflects 66% across c and 63% along c, a contrast of 3 points.", "The absorption of a small sphere of it in water has no strong, clear peak between 0.5 and 5 eV, but rises to 116 μm² per μm³ by 5 eV. The sphere's plasmon needs ε₁ near −3.5 and a small ε₂."]}, "run_times": {"this_property": ["r²SCAN single point with independent-particle optics (18 atoms, 150 k-points, 75-point k-mesh for the optics, 259 bands, k·p interpolation between the k-points): 7.7 min on 4 vCPUs (Intel Xeon)."]}}